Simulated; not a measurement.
{"formula": "Sc2Te2.25S0.75", "space_group": "Fddd", "property": "random alloy", "of": {"alloy": "Sc2(Te1-xSx)3", "x": 0.25}, "method": {"name": "r²SCAN+rVV10 on a special quasirandom cell of 80 atoms, at 0 K and without the entropy of mixing; the gap is HSE06's without spin–orbit coupling, self-consistent on one k-point, plus what a dense mesh adds in the end members, and with degenerate band edges averaged", "program": "The DFT code, and icet 4.0 for the arrangement", "known_error": "In our tests on 27 semiconductors to which it gave under 1 eV, HSE06 missed the measured gap by 0.2 eV on average; in 15 alloys, mostly of tetrahedral semiconductors, its bowing was 0.2 eV off on average."}, "notes": ["The distances are means over each shared site's 4 nearest atoms.", "S is spread evenly over 2 kinds of site, though real atoms may prefer one.", "Coordinates of k are in the reciprocal axes of the conventional cell."], "caution": "Some of these results are doubtful; see the notes after them.", "structure": {"origin_choice": 2, "cell": {"a": 8.035, "b": 11.374, "c": 24.032}, "sites": [["Sc", "16g", 0.125, 0.125, 0.0427], ["Sc", "16g", 0.125, 0.125, 0.3752], [{"Te": 0.75, "S": 0.25}, "16e", 0.3751, 0.125, 0.125], [{"Te": 0.75, "S": 0.25}, "32h", 0.1224, 0.3769, 0.5426]], "relaxed_in": "r²SCAN+rVV10", "starting_structure": "one between the relaxed Sc2Te3 and Sc2S3, both begun in the structure of Sc2Te3, which is a measured one from the Crystallography Open Database"}, "values": {"band_gap_eV": 0.78, "band_gap_with_spin_orbit_eV": 0.53, "gap_type": null, "valence_top_at": "Γ", "conduction_bottom_at": "zone-boundary point k = (0, 1, 0)", "least_direct_gap_eV": 0.79, "bowing_at_this_x_eV": 0.8, "bowing_with_spin_orbit_eV": 0.86, "end_members_gaps_in_this_structure_eV": {"Sc2Te3": 0.6, "Sc2S3": 1.92}, "mixing_energy_meV_per_atom": 36.7, "interaction_parameter_eV_per_shared_site": 0.327, "formation_energy_eV_per_atom": -1.598, "density_g_per_cm3": 4.85, "volume_Å3_per_atom": 27.45, "volume_above_vegards_law_percent": 0.4, "mean_nearest_neighbour_distances_Å": {"Sc–Te": 2.9, "Sc–S": 2.64}}, "ground_state": {"method": "r²SCAN+rVV10", "program": "dft", "energy_above_hull_meV_per_atom": 37}, "notes_on_the_results": {"notes": ["The direct and indirect gaps are too close to tell which is the smaller.", "The gap with spin–orbit coupling is HSE06's, less the 0.25 eV that the coupling takes from r²SCAN+rVV10's gap in this cell.", "The structure is the supercell's average, in Sc2Te3's symmetry, and the atoms lie up to 0.41 Å from its sites. A learned potential took the relaxation's first steps, and DFT finished it.", "The formation energy is relative to hcp Sc (ferromagnetic in r²SCAN+rVV10, unlike the real metal; the moments lower that metal by about 40 meV per Sc atom), orthorhombic S₈ and trigonal Te."]}, "run_times": {"this_property": ["r²SCAN+rVV10 single point, 4 runs (20 atoms): from 9 s (25 k-points, spin-polarised, light settings) to 15 s (96 k-points) on 16 vCPUs (AMD EPYC), summing to 48 s.", "r²SCAN+rVV10 single point, 2 runs (20 atoms, 25 k-points): 12 s (light settings) and 15 s on 4 vCPUs (AMD EPYC).", "r²SCAN+rVV10 relaxation (20 atoms, 32 k-points, 5 steps): 15 s on 16 vCPUs (AMD EPYC).", "r²SCAN+rVV10 single point with band energies, 2 runs (20 atoms, 48 k-points): 13 s (bands at 18 k-points) and 22 s (bands at 63 k-points) on 16 vCPUs.", "r²SCAN+rVV10+SOC single point with band energies (20 atoms, 25 k-points, bands at 9 k-points): 26 s on 16 vCPUs (AMD EPYC).", "r²SCAN+rVV10+SOC single point with density of states (20 atoms, 32 k-points, 256-point k-mesh for the density of states): 72 s on 16 vCPUs (AMD EPYC).", "The learned potential PET-MAD, first guess at the structure, which DFT may not use (20 atoms): 10 s on 4 vCPUs (AMD EPYC).", "r²SCAN+rVV10 single point, 3 runs (20 atoms): from 20 s to 38 s (both of those: 32 k-points) on 4 vCPUs (Intel Xeon), summing to 88 s.", "r²SCAN+rVV10 single point (20 atoms, 96 k-points): 16 s on 16 vCPUs (Intel Xeon).", "r²SCAN+rVV10 relaxation, 2 runs: 7 s (20 atoms, 24 k-points, 5 steps) and 2.8 min (80 atoms, 2×2×2 k-mesh, 6 steps) on 16 vCPUs.", "r²SCAN+rVV10 single point with band energies, 3 runs: from 4 s (20 atoms, 24 k-points, bands at 18 k-points) to 36 s (80 atoms, 1 k-point, bands at 2 k-points) on 16 vCPUs, summing to 56 s.", "r²SCAN+rVV10 single point with band energies, 3 runs (20 atoms): from 9 s (4 k-points, bands at 2 k-points) to 22 s (24 k-points, bands at 10 k-points) on 4 vCPUs (Intel Xeon), summing to 47 s.", "The learned potential PET-MAD, relaxations of the shaken end members, with the choice of their supercell (80 atoms): 31 s on 4 vCPUs (AMD EPYC).", "HSE06 single point with band energies, 2 runs (20 atoms, bands at 2 k-points): 35 s (32 k-points) and 39 s (48 k-points) on 32 vCPUs (Intel Xeon).", "HSE06 single point with band energies, 2 runs (20 atoms, 4 k-points, bands at 2 k-points): 13 to 89 s each on 16 vCPUs.", "icet and the learned potential PET-MAD, search for a special quasirandom structure, and its relaxation to start DFT from (80 atoms): 53 s on 4 vCPUs (AMD EPYC).", "r²SCAN+rVV10+SOC single point with band energies, 3 runs (bands at 2 k-points): from 6 s (20 atoms, 4 k-points) to 49 s (80 atoms, 1 k-point) on 16 vCPUs, summing to 70 s.", "HSE06 single point with unfolded bands (80 atoms, 1 k-point, bands at 2 k-points): 28 min on 32 vCPUs (Intel Xeon).", "Together these used 19 vCPU-hours.", "Of these, the runs added for a random alloy's supercell (methods run: r²SCAN+rVV10, a learned potential, HSE06, r²SCAN+rVV10+SOC) used 18 vCPU-hours.", "A calculation may also rest on runs that weren't added for it.", "Its runs, timed or not, include those on its pure end members."]}}